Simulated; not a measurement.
{"series": "Exchange of OEt in Hf(OEt)4 with a co-reactant, in the gas", "what_changes": "the co-reactant", "about": "These values are gathered from the members' own records, and the series may have further members that aren't given here. A pair of members is compared in the methods that have both. The methods disagree on it if two put it in opposite orders, each by more than any stated margin, and it's otherwise too close to tell if one is within that margin. Signs are counted likewise. A percentage is null where the mean size is within the margin. Agreement between methods doesn't show that they're right.", "quantities": [{"quantity": "the reaction's enthalpy at 298 K, in kJ/mol", "methods_and_checks": ["Single points, in Gaussian bases, on PBE0-D3(BJ) structures, with shared vibrational and spin–orbit terms. CCSD(T) is in a triple-zeta basis, with MP2's correction to quadruple zeta. A member may never have been made. The check that follows covers only the members that are marked as within it. On 30 measured exchange enthalpies (nearly all the mean, per ligand, of replacing all of a centre's halides, methyls or hydrides with HF or water), ωB97M-V is off by a mean of 5 kJ/mol (11%), and passes the marks that were set beforehand."], "members": [{"member": "HF, which leaves F on the centre and gives H–OEt", "ωB97M-V": -47.9, "PBE0-D3(BJ)": -46.6, "r²SCAN-D4": -50.6, "ωB97M(2)": -44.2, "CCSD(T)": -42.4}, {"member": "NH3, which leaves NH2 on the centre and gives H–OEt", "ωB97M-V": 71.9, "PBE0-D3(BJ)": 71.2, "r²SCAN-D4": 73.8, "ωB97M(2)": 74.4, "CCSD(T)": 79.2}, {"member": "H2O, which leaves OH on the centre and gives H–OEt", "ωB97M-V": 8.6, "PBE0-D3(BJ)": 10.1, "r²SCAN-D4": 9.4, "ωB97M(2)": 11.8, "CCSD(T)": 13.5}, {"member": "H2S, which leaves SH on the centre and gives H–OEt", "ωB97M-V": 34.1, "PBE0-D3(BJ)": 27.1, "r²SCAN-D4": 31.9, "ωB97M(2)": 33.2, "CCSD(T)": 39.4}], "agreement": {"margin": 4.0, "all methods": {"on_each_member's_sign": {"agree": 4, "disagree": 0}, "on_each_pair's_order": {"agree": 6, "disagree": 0}}, "PBE0-D3(BJ) against ωB97M-V": {"on_each_member's_sign": {"agree": 4, "disagree": 0}, "on_each_pair's_order": {"agree": 6, "disagree": 0}, "mean_difference": -1.23, "mean_absolute_difference_as_percent_of_the_mean_size": 6.5, "mean_absolute_difference_in_changes_between_members_as_percent_of_their_mean_size": 7.1}, "r²SCAN-D4 against ωB97M-V": {"on_each_member's_sign": {"agree": 4, "disagree": 0}, "on_each_pair's_order": {"agree": 6, "disagree": 0}, "mean_difference": -0.55, "mean_absolute_difference_as_percent_of_the_mean_size": 4.7, "mean_absolute_difference_in_changes_between_members_as_percent_of_their_mean_size": 4.4}, "ωB97M(2) against ωB97M-V": {"on_each_member's_sign": {"agree": 4, "disagree": 0}, "on_each_pair's_order": {"agree": 6, "disagree": 0}, "mean_difference": 2.12, "mean_absolute_difference_as_percent_of_the_mean_size": 6.3, "mean_absolute_difference_in_changes_between_members_as_percent_of_their_mean_size": 3.8}, "CCSD(T) against ωB97M-V": {"on_each_member's_sign": {"agree": 4, "disagree": 0}, "on_each_pair's_order": {"agree": 6, "disagree": 0}, "mean_difference": 5.75, "mean_absolute_difference_as_percent_of_the_mean_size": 14.2, "mean_absolute_difference_in_changes_between_members_as_percent_of_their_mean_size": 1.9}}}, {"quantity": "the saddle point's enthalpy over the separate reactants at 298 K, in kJ/mol", "methods_and_checks": ["Single points, in Gaussian bases, on PBE0-D3(BJ) structures, with shared vibrational and spin–orbit terms. CCSD(T) is in a triple-zeta basis, with MP2's correction to quadruple zeta. A member may never have been made. The check that follows covers only the members that are marked as within it. A check on 9 measured activation energies (of β-hydride elimination from alkyls of B, Al and Ga, and of the decay of SiH4, Si2H6 and GeH4) missed its marks, as only 5 gave a saddle in PBE0. With ωB97M-V added for such saddles, 9 of the same cases give one, and ωB97M-V is off by a mean of 10 kJ/mol (6.3%), and most on Si2H6, whose saddle lies under its products. Its changes between like molecules are 83% off, and too few are clear for a verdict. Any complex of the two reactants isn't calculated here. Where a Lewis acid meets a base such as NH3 or H2O, the barrier from their complex can be higher by 100 kJ/mol or more."], "members": [{"member": "HF, which leaves F on the centre and gives H–OEt", "note": "The saddle lies below the separate reactants, which first bind to each other.", "ωB97M-V": -44.9, "PBE0-D3(BJ)": -44.5, "r²SCAN-D4": -53.3, "ωB97M(2)": -41.8, "CCSD(T)": -40.0}, {"member": "NH3, which leaves NH2 on the centre and gives H–OEt", "note": "In enthalpy the saddle lies below the separate products, so parting those takes more than this barrier.", "ωB97M-V": 35.8, "PBE0-D3(BJ)": 34.4, "r²SCAN-D4": 32.6, "ωB97M(2)": 37.9, "CCSD(T)": 40.5}, {"member": "H2O, which leaves OH on the centre and gives H–OEt", "note": "The saddle lies below the separate reactants, which first bind to each other. In enthalpy the saddle lies below the separate products, so parting those takes more than this barrier.", "ωB97M-V": -14.1, "PBE0-D3(BJ)": -14.8, "r²SCAN-D4": -21.6, "ωB97M(2)": -11.6, "CCSD(T)": -9.9}, {"member": "H2S, which leaves SH on the centre and gives H–OEt", "note": "In enthalpy the saddle lies below the separate products, so parting those takes more than this barrier.", "ωB97M-V": 10.2, "PBE0-D3(BJ)": -1.3, "r²SCAN-D4": -4.4, "ωB97M(2)": 9.7, "CCSD(T)": 12.9}], "agreement": {"margin": 4.0, "all methods": {"on_each_member's_sign": {"agree": 3, "disagree": 1}, "on_each_pair's_order": {"agree": 6, "disagree": 0}}, "PBE0-D3(BJ) against ωB97M-V": {"on_each_member's_sign": {"agree": 3, "disagree": 0, "too_close_to_tell": 1}, "on_each_pair's_order": {"agree": 6, "disagree": 0}, "mean_difference": -3.3, "mean_absolute_difference_as_percent_of_the_mean_size": 13.3, "mean_absolute_difference_in_changes_between_members_as_percent_of_their_mean_size": 13.7}, "r²SCAN-D4 against ωB97M-V": {"on_each_member's_sign": {"agree": 3, "disagree": 1}, "on_each_pair's_order": {"agree": 6, "disagree": 0}, "mean_difference": -8.42, "mean_absolute_difference_as_percent_of_the_mean_size": 32.1, "mean_absolute_difference_in_changes_between_members_as_percent_of_their_mean_size": 13.2}, "ωB97M(2) against ωB97M-V": {"on_each_member's_sign": {"agree": 4, "disagree": 0}, "on_each_pair's_order": {"agree": 6, "disagree": 0}, "mean_difference": 1.8, "mean_absolute_difference_as_percent_of_the_mean_size": 7.8, "mean_absolute_difference_in_changes_between_members_as_percent_of_their_mean_size": 4.2}, "CCSD(T) against ωB97M-V": {"on_each_member's_sign": {"agree": 4, "disagree": 0}, "on_each_pair's_order": {"agree": 6, "disagree": 0}, "mean_difference": 4.12, "mean_absolute_difference_as_percent_of_the_mean_size": 15.7, "mean_absolute_difference_in_changes_between_members_as_percent_of_their_mean_size": 2.7}}}]}